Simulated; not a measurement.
{"formula": "LiGaMo2O8", "space_group": "P-1", "property": "band gap under pressure", "method": {"name": "r²SCAN, from cells of slightly less and more volume with the shape and atoms relaxed, at 0 K", "program": "dft", "known_error": "In our tests of r²SCAN on nine mostly stiff crystals without moments, the gap's dE/d ln V was on average 1.0 eV from the measured one and its dE/dP 7 meV per GPa, though a soft crystal's error per GPa can be many times that."}, "notes": ["The remaining notes are on the crystal's structure and ground state.", "In a wide-gap oxide of Ti, V, Nb, Ta, Mo or W, the gap in r²SCAN is typically 0 to 15% below the measured edge of absorption, by our tests."], "caution": "Some of these results are doubtful; see the notes after them.", "structure": {"cell": {"a": 6.719, "b": 7.09, "c": 7.309, "alpha": 91.03, "beta": 110.51, "gamma": 105.15}, "sites": [["Li", "2i", 0.229, 0.0518, 0.2496], ["Ga", "2i", 0.4048, 0.5998, 0.8199], ["Mo", "2i", 0.1774, 0.5334, 0.2842], ["Mo", "2i", 0.3314, 0.0755, 0.7872], ["O", "2i", 0.0914, 0.9822, 0.8299], ["O", "2i", 0.1146, 0.5518, 0.8465], ["O", "2i", 0.2412, 0.5396, 0.5404], ["O", "2i", 0.2525, 0.0753, 0.5381], ["O", "2i", 0.2807, 0.773, 0.2411], ["O", "2i", 0.3119, 0.3679, 0.2252], ["O", "2i", 0.422, 0.3414, 0.8887], ["O", "2i", 0.4812, 0.8837, 0.8462]], "relaxed_in": "r²SCAN", "starting_structure": "a measured one from the Crystallography Open Database"}, "values": {"gap_slope_with_pressure_meV_per_GPa": null, "gap_slope_with_log_volume_eV": null, "least_direct_gap_slope_with_log_volume_eV": null, "hydrostatic_bulk_modulus_GPa": 47.7}, "ground_state": {"method": "r²SCAN", "program": "dft", "energy_above_hull_meV_per_atom": 0, "band_gap_eV": 3.95, "magnetic_order": "none"}, "notes_on_the_results": {"notes": ["With 2% less and more volume (steps of 0.02 in ln V), and the shape and atoms relaxed, the pressure changes by +0.93 and −0.97 GPa, which is a bulk modulus of 47.7 GPa. Each 1% of volume changes a by 0.14%, b by −0.08% and c by 0.92%, and the angles too.", "The r²SCAN gap changes by −87 meV when squeezed and by +64 meV when stretched. Those make no single slope. The squeezed side alone gives a dE/d ln V of 4.37 eV and the stretched side 3.20, and neither counts as a result.", "The least direct gap changes by −88 meV when squeezed and by +60 meV when stretched. Those make no single slope. The squeezed side alone gives a dE/d ln V of 4.40 eV and the stretched side 3.01, and neither counts as a result."]}, "run_times": {"this_property": ["r²SCAN relaxation in a fixed cell, 11 runs (24 atoms, 140 k-points): from 32 s (4 steps) to 57 s (7 steps) on 16 vCPUs (AMD EPYC), summing to 7.4 min.", "r²SCAN single point with band energies, 3 runs (24 atoms, 36 k-points): from 11 s (bands at 73 k-points) to 13 s (bands at 87 k-points) on 16 vCPUs (AMD EPYC), summing to 36 s.", "Together these used 2.1 vCPU-hours."]}}